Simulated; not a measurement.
{"formula": "PbCeWO6", "space_group": "P-31c", "property": "band gap", "method": {"name": "HSE06, without phonons or spin–orbit coupling, but for the values that name the coupling", "program": "dft", "known_error": "In our three tests on gaps that end in an empty f level, HSE06 without spin–orbit coupling lay 0 to 1.1 eV above the measured optical gap."}, "notes": ["The change that spin–orbit coupling makes to the gap is from HSE06 made self-consistent with it."], "values": {"band_gap_eV": 2.63, "gap_type": "indirect", "valence_top_at": "Γ", "conduction_bottom_at": "M", "least_direct_gap_eV": 2.73, "least_direct_gap_at": "Γ", "band_gap_with_spin_orbit_eV": 2.53, "least_direct_gap_with_spin_orbit_eV": 2.59}, "structure": {"cell": {"a": 5.66, "c": 10.058}, "sites": [["Pb", "2b", 0, 0, 0], ["Ce", "2c", "1/3", "2/3", 0.25], ["W", "2d", "2/3", "1/3", 0.25], ["O", "12i", 0.0413, 0.3942, 0.6436]], "relaxed_in": "r²SCAN", "starting_structure": "a calculated one from the Alexandria database"}, "ground_state": {"method": "r²SCAN", "program": "dft", "energy_above_hull_meV_per_atom": 132, "band_gap_eV": 1.42, "band_gap_with_spin_orbit_eV": 1.33, "magnetic_order": "none"}, "run_times": {"this_property": ["HSE06 single point with band energies, 2 runs (18 atoms): 39 s (18 k-points, bands at 1 k-point) and 87 s (75 k-points, bands at 3 k-points) on 16 vCPUs (Intel Xeon).", "HSE06+SOC single point with band energies (18 atoms, 18 k-points, bands at 1 k-point): 4.1 min on 16 vCPUs (Intel Xeon).", "Together these used 99 vCPU-minutes."]}}